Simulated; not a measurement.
{"formula": "K2InCl5·H2O", "space_group": "Pnma", "property": "barrier to an ion's migration", "of": {"ion": "K", "charge": 1, "mechanism": "interstitial", "path": "the easiest"}, "method": {"name": "a search for hops in the learned potential PET-MAD, which gave no path to be calculated in r²SCAN", "program": "UPET 0.3.1 and ASE 3.30", "known_error": "For insulators' own interstitials we have compared only four barriers with measurements, and plain r²SCAN was 0.2 to 0.4 eV too low for F in three fluorites, and 0.06 for Ag in AgBr."}, "notes": ["Within one search, any second potential only recalculates the energies, with no atom moved, and its figures aren't given here.", "The remaining notes are on the crystal's structure and ground state.", "The gap in r²SCAN is typically 20 to 30% too narrow, by our tests."], "structure": {"cell": {"a": 14.017, "b": 9.55, "c": 7.54}, "sites": [["K", "8d", 0.1522, 0.002, 0.1205], ["In", "4c", 0.3906, 0.25, 0.1911], ["O", "4c", 0.0223, 0.25, 0.4655], ["H", "8d", 0.0424, 0.1677, 0.5333], ["Cl", "4c", 0.2439, 0.25, 0.3782], ["Cl", "4c", 0.2935, 0.25, 0.9108], ["Cl", "4c", 0.4939, 0.25, 0.4662], ["Cl", "8d", 0.1033, 0.4876, 0.6945]], "relaxed_in": "r²SCAN", "starting_structure": "a measured one from the Crystallography Open Database"}, "values": {"barrier_eV": null}, "ground_state": {"method": "r²SCAN", "program": "dft", "energy_above_hull_meV_per_atom": 0, "magnetic_order": "none"}, "notes_on_the_results": {"notes": ["No barrier is given, since in the learned potential PET-MAD the atoms round the interstitial rearrange too far for it to be followed from site to site. That rests on structures that the potential relaxed and DFT didn't."]}, "run_times": {"this_property": ["The learned potential PET-MAD, relaxations and nudged elastic bands for an interstitial's hops, unfinished (89 atoms): 2.5 min on 16 vCPUs (AMD EPYC)."]}}